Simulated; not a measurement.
{"formula": "CsErCdTe3", "space_group": "Cmcm", "property": "point defect", "of": {"defect": "Cs on Cd's site"}, "method": {"name": "r²SCAN+rVV10 supercell at one k-point, searched from several starting structures in PBEsol, corrected for its size, and set against HSE06's band edges", "program": "VASP 6.6.1, with our DFT code for the band edges and the permittivity, and pydefect 0.10.1 for the correction"}, "notes": ["Charges from +1 to −1 were calculated, in a supercell of 48 atoms whose images lie 10.7 Å apart. There, at one mean-value k-point, away from Γ, VASP relaxed nine defect structures with PBEsol, and then, with r²SCAN+rVV10, the best at each charge that the defect held. A relaxation stops, often at its first step in the second functional, once it is predicted to gain under 4 meV more in the first or 8 meV in the second, and that gain is counted. One that runs out of steps may have up to 50 meV left. The size correction (after Kumagai and Oba) uses a static permittivity of 7.3 to 14.3 by axis.", "The remaining notes are on the crystal's structure and ground state.", "Er is calculated as trivalent, with its 4f electrons held in the core, so their moment and levels are left out. Its PAW file is pslibrary's, regenerated with an added f projector that was set by agreement with VASP.", "The gap in r²SCAN+rVV10 is typically 20 to 30% too narrow, by our tests.", "With spin–orbit coupling a gap in r²SCAN+rVV10 is usually too narrow, so it needn't be nearer the real one than the gap without.", "The ground state's values with spin–orbit coupling are our DFT code's without it, plus the changes that VASP finds in r²SCAN, since our DFT code can't add it with our PAW files that hold 4f electrons in the core."], "caution": "Some of these results are doubtful; see the notes after them.", "values": {"host_band_gap_eV": 2.2, "stable_charges": null, "transition_levels": [{"charges": "+1/0", "above_valence_band_eV": 0.43, "below_conduction_band_eV": 1.77}, {"charges": "0/-1", "above_valence_band_eV": null, "below_conduction_band_eV": null}], "formation_energy_with_fermi_level_at_valence_band_top_eV": {"+1": 2.33, "0": 2.75, "-1": null}, "formation_energy_with_fermi_level_in_mid_gap_eV": null, "growth_for_these_energies": {"favours_the_defect": "most", "chemical_potentials_from_elements_at_0_K_eV": {"Cs": -2.12, "Cd": -1.03}, "in_equilibrium_with": ["solid Cs₂Cd₃Te₄ from the Materials Project", "solid CsErTe₂ (structure by analogy)", "solid Cs₂Te₃ from the Materials Project"]}, "opposite_growth": {"chemical_potentials_from_elements_at_0_K_eV": {"Cs": -2.04, "Cd": 0.0}, "in_equilibrium_with": ["elemental Cd", "solid CsEr₃Te₅ (structure by analogy)", "solid CdTe from the Materials Project"], "adds_to_formation_energy_eV": 0.95}, "unpaired_electrons": {"+1": 0, "0": 1, "-1": 0}}, "structure": {"cell": {"a": 4.465, "b": 16.732, "c": 11.707}, "sites": [["Cs", "4c", 0, 0.2511, 0.25], ["Er", "4a", 0, 0, 0], ["Cd", "4c", 0, 0.5416, 0.25], ["Te", "4c", 0, 0.9362, 0.25], ["Te", "8f", 0, 0.3762, 0.5435]], "relaxed_in": "r²SCAN+rVV10", "starting_structure": "a measured one from the Crystallography Open Database"}, "ground_state": {"method": "r²SCAN+rVV10", "program": "our DFT code", "energy_above_hull_meV_per_atom": 0, "magnetic_order_without_4f_moments": "none"}, "notes_on_the_results": {"notes": ["Aligned by the mean electrostatic potential, HSE06's valence-band top lies 0.21 eV below r²SCAN+rVV10's, and its conduction-band bottom 0.15 eV above r²SCAN+rVV10's, whose gap is 1.84 eV with the supercell's settings. These values leave out spin–orbit coupling, which narrows the ground state's gap by 0.26 eV. The 4f electrons of Er are held in the core, so any band edge, level or trapping that they would bring is left out. Unless it is said below, a deep level stays put while those edges move, so its depth changes by that edge's shift.", "At a charge of −1, it has 3 Te at 3.26 to 3.44 Å, 2 Cs at 3.38 to 3.85 Å, 1 Cd at 3.73 Å and 2 Er at 3.76 to 3.80 Å, where Cd had 4 Te at 2.78 to 2.85 Å and 2 Er at 3.75 Å (of which 1 Te is now 3.99 Å away), and lies 1.6 Å off the site, and one Cs atom has moved 0.9 Å away from the defect's site. At a charge of 0, with one unpaired electron and 76% of the atoms' spin on three Te, it has 6 Te at 3.38 to 4.12 Å, 2 Cs at 3.43 to 3.79 Å, 1 Cd at 3.89 Å and 1 Er at 4.07 Å, where Cd had 4 Te at 2.78 to 2.85 Å and 1 Er at 3.75 Å, and lies 2.3 Å off the site, and one Cs atom has moved 1.6 Å towards the defect's site. At a charge of +1, it has 5 Te at 3.46 to 4.09 Å, 2 Cs at 3.51 to 3.70 Å, 1 Cd at 4.04 Å and 1 Er at 4.11 Å, where Cd had 4 Te at 2.78 to 2.85 Å and 1 Er at 3.75 Å, and lies 2.0 Å off the site, and one Cs atom has moved 1.3 Å away from the defect's site, and two Te have formed a bond of 3.12 Å.", "The following capture's numbers are only for information, and aren't settled, since the energy of one of its two charges isn't. At a charge of 0 the defect can capture an electron from the conduction-band bottom, which frees 1.14 eV. Its luminescence isn't settled, since with the atoms held the charge of −1 came out below its relaxed state, so these numbers are only for information. The relaxation is −0.22 eV within the cell, and −0.13 eV with the correction for its size, which would put the emission's peak at 1.27 eV.", "At a charge of −1 the search missed a lower structure, that of the next charge, so its energy and levels aren't settled. That charge may be the lowest in mid-gap, so the energy there isn't settled.", "These numbers aren't settled, and are only for information. The charges that came out stable are +1, 0 and −1. With the Fermi level at the valence-band top, the formation energy came out at 3.81 eV at a charge of −1. Counted from the valence-band top, the runs put the level (0/−1) at 1.05 eV. In mid-gap the formation energy came out at 2.71 eV.", "At a charge of 0 and +1 it has moved so far that it is really an interstitial beside a vacancy. This Cs has no valence electron left to give once the defect's charge is −1, so at +1 the further holes are on the host's atoms. Only the nearest neighbours are listed, so longer bonds may be left out.", "The remaining notes are on the crystal's structure and ground state.", "The ground state's band edges weren't searched for again with spin–orbit coupling, so its gap with that may be too wide."], "on_the_method": {"known_error": "This sort of defect wasn't checked systematically, but donors' levels deeper than 0.1 eV were 0.4 eV from measured ones on average, and anion vacancies' 0.6 eV; formation energies were 0.5 eV off for Schottky and Frenkel pairs, nearly all in halides, and a like calculation of neutral oxygen vacancies was 0.8 eV off."}}, "run_times": {"this_property": ["Our DFT code, r²SCAN single point, 2 runs (12 atoms): 7 s (24 k-points) and 13 s (120 k-points) on 4 vCPUs (AMD EPYC).", "Our DFT code, r²SCAN single point with band energies (12 atoms, 24 k-points, bands at 48 k-points): 9 s on 16 vCPUs (AMD EPYC).", "Our DFT code, r²SCAN single point with band energies, 2 runs (12 atoms): 7 s (24 k-points, bands at 8 k-points) and 11 s (81 k-points, bands at 4 k-points) on 4 vCPUs (AMD EPYC).", "Our DFT code, HSE06 single point with band energies (12 atoms, 24 k-points, bands at 1 k-point): 2.1 min on 16 vCPUs (Intel Xeon).", "Our DFT code, r²SCAN DFPT Γ-point phonons, permittivity and Born charges with their ground state (12 atoms, 48 k-points, 256-point k-mesh for the field's response in a reduced basis): 13 min on 16 vCPUs (Intel Xeon).", "pydefect, finite-size charge corrections, 18 runs: 2 to 5 s each on 4 vCPUs, summing to 52 s.", "Its runs, timed or not, include those on the perfect crystal, and any on an element, but not those behind its hull of competing phases."]}}